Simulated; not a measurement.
{"formula": "Ta2W5Mo", "space_group": "Pbam", "property": "optical response and colour of a metal", "method": {"name": "r²SCAN", "program": "dft", "known_error": "In our tests on 21 metals, its reflectance near 633 nm missed the measured one by 4 percentage points in the median, but by 19 to 28 in copper, TiN and AuAl₂, and in an earlier test by 38 in VN."}, "notes": ["The spectrum is that of independent particles, without local fields or spin–orbit coupling. The free electrons' damping isn't calculated, but taken as 0.1 eV. The transitions between bands are smeared by 0.1 eV, and their lifetimes, which would smooth peaks and dips, are left out.", "A reflectance is a flat surface's at normal incidence, and the colour is that of its mirror reflection in daylight. They and ε are means over polarisations. The film is free-standing and has that mean ε, and the sunlight is AM1.5G. The sphere is far smaller than the wavelength, and a value for a range is a mean over photon energy.", "The lowest plasmon is taken as the first energy at which ε₁ rises through zero with an ε₂ under 2, or under 5 if that zero is sharp. The strongest peak of energy loss can lie far higher. Over 8 eV ε₁ often grazes zero, so the plasmon can be many eV wide, and another zero could have counted. Its energy hasn't been tested against measurement."], "values": {"unscreened_plasma_energy_of_free_electrons_eV": 6.49, "least_unscreened_plasma_energy_over_polarisations_eV": 6.2, "polarisation_of_plasmon_and_onset": "none, as they are those of the mean ε", "lowest_plasmon_eV": 15.42, "interband_onset_eV": null, "reflectance_percent": {"450 nm": 53, "550 nm": 53, "633 nm": 58, "650 nm": 59}, "permittivity_at_633_nm": {"ε1": -2.9, "ε2": 23}, "interband_ε2": {"0.5 eV": 39, "0.75 eV": 29, "1 eV": 30, "1.25 eV": 32, "1.5 eV": 31, "2 eV": 22, "3 eV": 21, "5 eV": 21}, "plasmonic_quality_−ε1/ε2_at_633_nm": 0.13, "colour_CIELAB": {"L*": 79, "a*": 2, "b*": 2, "C*": 3}, "sunlight_absorbed_by_an_opaque_piece_percent": 37, "daylight_through_a_10_nm_film_percent": 21, "width_of_hyperbolic_range_eV": 0.0, "absorption_of_a_small_sphere_in_water_um2_per_um3": {"400 to 700 nm": 12, "700 to 1350 nm": 4.3}, "mean_interband_ε2_from_800_to_2500_nm": 31}, "structure": {"cell": {"a": 6.391, "b": 12.768, "c": 3.193}, "sites": [["Ta", "4g", 0.2474, 0.3757, 0], ["W", "2b", 0, 0, 0.5], ["W", "4g", 0.2488, 0.1252, 0], ["W", "4h", 0.002, 0.7505, 0.5], ["Mo", "2d", 0, 0.5, 0.5]], "relaxed_in": "r²SCAN", "starting_structure": "a calculated one from the Alexandria database"}, "ground_state": {"method": "r²SCAN", "program": "dft", "energy_above_hull_meV_per_atom": 13, "magnetic_order": "none"}, "notes_on_the_results": {"notes": ["The free electrons' plasma energy is 6.49 eV (6.6 along a, 6.2 along b and 6.6 along c). The mean ε₁ first rises through zero at 2.13 eV, but with an ε₂ of 21 that is too damped to count as a plasmon. The lowest zero that is sharp, or has little loss, is the plasmon at 15.42 eV.", "Up to 8 eV, the mean ε₂ of the transitions between bands has a local peak of 21 at 5.2 eV. It is already over 1 at 0.3 eV, the lowest energy that is looked at, so no onset is given. A clear window, in which it stays under 1 just above the plasmon, is looked for only where the plasmon lies under 5 eV.", "At 633 nm, depending on the polarisation, it reflects 57% along a, 58% along b and 60% along c, a contrast of 2 points by the unrounded values.", "The absorption of a small sphere of it in water has no strong, clear peak between 0.5 and 5 eV, but rises to 24 μm² per μm³ by 5 eV. The sphere's plasmon needs ε₁ near −3.5 and a small ε₂.", "From 3.19 eV to 3.47 eV, ε₁ is negative for one polarisation and positive for another, and that is the widest of several such stretches. But to count as hyperbolic it has to be larger in size than ε₂ in both, and no such range is 0.05 eV wide. Within that stretch it comes nearest at 3.30 eV, where ε is 0.60 + 20i along a, 0.65 + 19i along b and −0.64 + 20i along c."]}, "run_times": {"this_property": ["r²SCAN single point with independent-particle optics (16 atoms, 252 k-points, 126-point k-mesh for the optics, 270 bands, k·p interpolation between the k-points): 2.6 min on 16 vCPUs (Intel Xeon)."]}}